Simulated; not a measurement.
{"formula": "Sc(TeO3)F", "space_group": "Pnna", "property": "point defect", "of": {"defect": "O vacancy", "site": ["O", "8e", 0.0561, 0.5505, 0.5948]}, "method": {"name": "DD-RSH-CAM supercell at one k-point, with the atoms held where r²SCAN left them after a search in PBEsol, and corrected for its size", "program": "VASP 6.6.1, with our DFT code for the band gap and the permittivities, and pydefect 0.10.1 for the correction", "known_error": "Seven anion vacancies' levels were 0.2 eV from measured ones on average."}, "notes": ["In our tests on nine oxides of Zn, Cd or main-group metals, DD-RSH-CAM's gap was always wider than the measured one, by 0.7 eV on average. So this gap may be too wide, and levels may lie nearer one edge or both than is given.", "The remaining notes are on the crystal's structure and ground state.", "The gap in r²SCAN is typically 20 to 30% too narrow, by our tests."], "caution": "Some of these results are doubtful; see the notes after them.", "structure": {"cell": {"a": 5.796, "b": 22.125, "c": 5.538}, "sites": [["Sc", "4c", 0.25, 0, 0.1776], ["Sc", "4d", 0.072, 0.25, 0.25], ["Te", "8e", 0.2067, 0.6076, 0.8046], ["O", "8e", 0.0455, 0.1606, 0.3508], ["O", "8e", 0.0561, 0.5505, 0.5948], ["O", "8e", 0.1367, 0.5608, 0.0749], ["F", "8e", 0.1849, 0.7315, 0.5019]], "relaxed_in": "r²SCAN", "starting_structure": "a measured one from the Crystallography Open Database"}, "values": {"host_band_gap_eV": 5.94, "stable_charges": [2, 0, -2], "transition_levels": [{"charges": "+2/0", "above_valence_band_eV": 3.01, "below_conduction_band_eV": 2.92}, {"charges": "0/-2", "above_valence_band_eV": 4.4, "below_conduction_band_eV": 1.54}]}, "ground_state": {"method": "r²SCAN", "program": "our DFT code", "energy_above_hull_meV_per_atom": 0, "magnetic_order": "none"}, "notes_on_the_results": {"notes": ["Charges from +2 to −2 were calculated, in a supercell of 192 atoms whose images lie 11.6 Å apart. There, at one mean-value k-point, away from Γ, VASP relaxed 14 defect structures with PBEsol, and then, with r²SCAN, the best at each charge that the defect held. A relaxation stops, often at its first step in the second functional, once it is predicted to gain under 4 meV more in the first or 8 meV in the second, and that gain is counted. One that runs out of steps may have up to 50 meV left. The size correction (after Kumagai and Oba) uses a static permittivity taken as 11.1 to 14.3 by axis. In our DFT code's perturbation theory with r²SCAN a polar vibration is too near zero in frequency to fix the permittivity, and that vibration is taken as real and very soft. Of three sites it is on the one that is lowest at a charge of +2, by 0.06 and 0.23 eV in PBEsol. Its other charges were started only there, and on another site its levels may differ.", "VASP then ran DD-RSH-CAM on five of the defect's structures and on the perfect cell, with the atoms held. Those are the states that were stable in r²SCAN or might become so, and the hybrid hasn't tested any other charge. The valence-band top is the perfect cell's highest level, moved by r²SCAN's step from its k-point to the true top, and the gap of 5.9 eV is DD-RSH-CAM's by our DFT code. These values leave out spin–orbit coupling, which narrows the ground state's gap by 0.02 eV. DD-RSH-CAM's share of exact exchange falls from 100% at short range to 27% at long range, which is the inverse of the crystal's electronic permittivity, and is half way between at 0.4 Å.", "As the Fermi level rises through the gap, the defect's charge goes from +2 to 0, then −2. (+2/0) lies 3.01 eV above the valence-band top and 2.92 eV below the conduction-band bottom. It takes more than one electron at once (negative U), and there the charge +1 lies 0.12 eV higher. (0/−2) lies 4.40 eV above the valence-band top and 1.54 eV below the conduction-band bottom. It takes more than one electron at once (negative U), and there the charge −1 lies 0.36 eV higher.", "Counting from the valence-band top, the study from r²SCAN's energies, in HSE06's gap of 4.6 eV, has (+2/0) at 2.22 eV; (0/−2) at 3.25 eV. That puts (+2/0) 2.37 eV and (0/−2) 1.35 eV below HSE06's conduction-band bottom.", "At a charge of +2, its nearest Te (at first 1.93 Å away) moves about 0.45 Å outwards, and its 2 nearest Sc (at first 2.15 to 2.19 Å away) move about 0.25 Å outwards. At a charge of 0, its nearest Te (at first 1.93 Å away) moves about 0.35 Å inwards, and its 2 nearest Sc (at first 2.15 to 2.19 Å away) move about 0.15 Å outwards. At a charge of −2, its nearest Te (at first 1.93 Å away) moves about 0.85 Å inwards, and its 2 nearest Sc (at first 2.15 to 2.19 Å away) move about 0.1 Å outwards.", "At a charge of +2, DD-RSH-CAM leaves a force of 1.3 eV/Å, net of any in the perfect cell, on an atom, so that state might gain up to some tenths of an eV by relaxing."]}, "run_times": {"this_property": ["Our DFT code, r²SCAN DFPT permittivity and Born charges with their ground state (48 atoms, 18 k-points, further k-points of its own for the field's response): 89 s on 16 vCPUs (AMD EPYC).", "Our DFT code, RPA@r²SCAN dielectric matrix at one q-point with its ground state (48 atoms, 2 k-points, 2,962 empty bands, 100 eV screening cutoff): 5.6 min on 16 vCPUs (Intel Xeon).", "Our DFT code, DD-RSH-CAM single point (48 atoms, 12 k-points): 5.6 min on 32 vCPUs (Intel Xeon).", "Our DFT code, DD-RSH-CAM's screened stand-in single point with band energies (48 atoms, 12 k-points, bands at 1 k-point): 4.8 min on 32 vCPUs (Intel Xeon).", "Our DFT code, r²SCAN single point (48 atoms, 18 k-points): 24 s on 4 vCPUs (Intel Xeon).", "Our DFT code, HSE06 single point with band energies (48 atoms, 12 k-points, bands at 1 k-point): 3.4 min on 32 vCPUs (Intel Xeon).", "Our DFT code, r²SCAN single point with band energies (48 atoms, 30 k-points, bands at 4 k-points): 24 s on 16 vCPUs (Intel Xeon).", "Our DFT code, r²SCAN DFPT Γ-point phonons, permittivity and Born charges with their ground state (48 atoms, 18 k-points, further k-points of its own for the field's response): 3.6 min on 16 vCPUs (AMD EPYC).", "pydefect, finite-size charge corrections, 19 runs: 2 to 4 s each on 4 vCPUs, summing to 53 s.", "Its runs, timed or not, include those on the perfect crystal, and the semilocal search for the defect's structures."]}}